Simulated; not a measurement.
{"formula": "AlMoO3", "space_group": "P2_1/m", "property": "vacancy", "of": {"defect": "O vacancy", "site": ["O", "2e", 0.261, 0.25, 0.391], "charge": 0}, "method": {"name": "r²SCAN+U (U = 2.7 eV on Mo) supercell, relaxed in a fixed cell", "program": "our DFT code", "known_error": ""}, "notes": ["It is in an antiferromagnetic supercell of 120 atoms that repeats every 10.2 Å.", "With a U, the energy of elemental O has a shift that is fitted to measured formation enthalpies.", "In the compound the chemical potential of O is at most its element's, and wherever it is lower, the vacancy costs less by as much.", "Only the neutral defect was calculated, though in a crystal with a gap a charged one may cost less.", "An element's sites are numbered in the order in which the structure lists them.", "The remaining notes are on the crystal's structure and ground state.", "In r²SCAN+U, our DFT code puts Mo₂O₃, of which our lists have no measured sample, 0.2 eV per Mo below a mixture of Mo and MoO₂, with the metal at its fitted energy. VASP, whose U acts on other orbitals, puts it 0.1 eV above. So the energy of a reaction in which trivalent Mo changes its valence is unsure by a few tenths of an eV per Mo, which can bear on the energy above the hull.", "The gap in r²SCAN+U may be too narrow, but a U on Mo or W can also open a gap in a crystal that is really a metal.", "r²SCAN+U can choose the wrong magnetic order, or give one to a crystal that really has none."], "caution": "The crystal's structure or ground state is in some doubt; see the notes after the results.", "structure": {"cell": {"a": 5.122, "b": 3.305, "c": 7.214, "beta": 102.64}, "sites": [["Al", "2e", -0.0018, 0.25, 0.1674], ["Mo", "2e", 0.5034, 0.25, 0.6748], ["O", "2e", 0.261, 0.25, 0.391], ["O", "2e", 0.6933, 0.25, 0.2356], ["O", "2e", 0.8741, 0.25, 0.891]], "relaxed_in": "r²SCAN+U (U = 2.7 eV on Mo)", "starting_structure": "a calculated one from the Alexandria database"}, "values": {"formation_energy_with_its_atom_put_in_its_element_eV": 5.52, "element_as": "O₂'s fitted energy", "change_of_net_moment_muB": 0.0}, "ground_state": {"method": "r²SCAN+U", "program": "our DFT code", "energy_above_hull_meV_per_atom": 89, "magnetic_order": "antiferromagnetic"}, "notes_on_the_results": {"notes": ["Of the sites that DFT relaxed, the cheapest is O1.", "Relaxing moves the nearest atoms: 1 Al by 0.14 Å outwards; 3 Mo by 0.09 Å inwards on average.", "The crystal's gap in r²SCAN+U is 3.44 eV, and the vacancy leaves 1.0 electrons in it, about 0.3 eV above the valence band, and 2.0 empty states in it, about 2.9 eV above the valence band.", "Taken as a simple anion's, the vacancy frees two electrons. A U can hold them on single atoms, so relaxations were started with them on chosen atoms, and with none chosen. In the lowest, they go partly to 1 Mo at 2.1 Å from the empty site. The moment within that atom's sphere is 1.8 μB, against 1.7 in the crystal. Every start ended in that state. Other placements may be lower.", "A learned potential (PET-OMat) gave DFT its first guesses, and found no other low minimum by pushing the atoms around this vacancy. Also relaxed: O2, 0.34 eV higher (its largest move is Al's 0.21 Å); O3, 1.01 eV higher (its largest move is Mo's 0.20 Å and its highest filled level lies about 0.4 eV above the valence band).", "The remaining notes are on the crystal's structure and ground state.", "A U works against bonds between atoms of Mo or W, and favours moments in their place. In this crystal, atoms of Mo or W have moments, and their polyhedra share edges or faces. Not all such neighbours really bond. But if these do, their moments, their couplings and the gap may be false, and a form with shorter bonds may be more stable. An oxide may also seem much more stable than it is: of 36 with such moments, the U lowered the energy above the hull in 28, and by over 100 meV per atom in 11."]}, "run_times": {"this_property": ["The learned potential PET-OMat, relaxations of a supercell with a vacancy (119 atoms, 3 defect positions): 73 s on 16 vCPUs (AMD EPYC).", "Our DFT code, r²SCAN+U relaxation in a fixed cell, 10 runs (5 k-points, spin-polarised): from 76 s (119 atoms, 4 steps) to 2.5 min (119 atoms, 6 steps) on 16 vCPUs (AMD EPYC), summing to 17 min.", "Our DFT code, r²SCAN+U single point (20 atoms, 30 k-points, spin-polarised): 13 s on 4 vCPUs (AMD EPYC).", "Our DFT code, r²SCAN+U single point, 2 runs (spin-polarised): 8 s (20 atoms, 72 k-points) and 2.1 min (119 atoms, 12 k-points) on 16 vCPUs.", "Together these used 5.6 vCPU-hours.", "Its runs, timed or not, include those on the perfect crystal, but not any shared ones behind its element's energy."]}}